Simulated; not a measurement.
{"formula": "Li3PrBi2", "space_group": "P-3m1", "property": "surface energy and work function", "of": {"face": "(0 1 -1 1)", "termination": "half a plane of Li, with Li at 0.67 Å and Bi at 1.51 Å beneath it as cut"}, "method": {"name": "r²SCAN on a slab", "program": "our DFT code", "known_error": "In our r²SCAN tests, work functions were 0.2 eV too low on average and up to 0.7 (37 faces of 16 crystals), and five elements' mean surface energies within 21% of measurement; compounds' are untested."}, "notes": ["The surface stress is rough: in our test on one face of a metal, it went from 0.8 to 1.9 N/m with the mesh and the thickness.", "The cut leaves half of one plane on each side, and a face that ends in a whole plane can have very different values.", "The cut breaks 12.4 Li–Bi (2.82 to 3.28 Å), 12.4 Li–Pr (3.76 to 3.81 Å), 7.5 Li–Li (2.93 Å) and 5.0 Pr–Bi (3.33 Å) bonds per nm², for the two new faces together.", "The slab is bare and stoichiometric. A learned potential (PET-OMat) chose its cut and starting positions, from which r²SCAN relaxed it. A reconstruction may have been missed, and no other thickness was tried.", "The values leave out spin–orbit coupling.", "The remaining notes are on the crystal's structure and ground state.", "Pr is calculated as trivalent, with its 4f electrons held in the core, so their moment and levels are left out. Its PAW file is pslibrary's, regenerated with an added f projector that was set by agreement with VASP.", "The ground state's values with spin–orbit coupling are our DFT code's without it, plus the changes that VASP finds in r²SCAN, since our DFT code can't add it with our PAW files that hold 4f electrons in the core."], "caution": "Some of these results are doubtful; see the notes after them.", "structure": {"cell": {"a": 4.703, "c": 7.523}, "sites": [["Li", "1a", 0, 0, 0], ["Li", "2d", "1/3", "2/3", 0.1453], ["Pr", "1b", 0, 0, 0.5], ["Bi", "2d", "1/3", "2/3", 0.7555]], "relaxed_in": "r²SCAN", "starting_structure": "a measured one from the Crystallography Open Database", "slab": {"atoms": 48, "thickness_A": 14.3, "surface_cell": {"a": 8.87, "b": 9.41, "gamma": 74.6}}}, "values": {"surface_energy_J_per_m2": 0.49, "work_function_eV": null, "tensile_surface_stress_averaged_over_directions_N_per_m": 0.4, "outer_atoms_move_out_from_slab_middle_A": {"Li": -0.53}}, "ground_state": {"method": "r²SCAN", "program": "our DFT code", "energy_above_hull_meV_per_atom": 0, "magnetic_order_without_4f_moments": "none"}, "notes_on_the_results": {"notes": ["The crystal has next to no gap, but the slab has one of 0.25 eV, and its Fermi level is taken at the middle of that. So its levels are unreliable, and aren't given as values.", "Another cut of this face gives 0.54 J/m², as the mean of its two sides.", "The remaining notes are on the crystal's structure and ground state.", "The ground state's bands, in r²SCAN, touch or overlap only slightly, and that functional can close a real gap."]}, "run_times": {"this_property": ["The learned potential PET-OMat, first guess at the structure, which DFT may not use (6 atoms): 8 s on 4 vCPUs (AMD EPYC).", "The learned potential PET-OMat, screening and relaxations of candidate slabs, 3 runs (at most 112 atoms): from 55 s (1 face) to 6.0 min (13 faces) on 16 vCPUs (AMD EPYC), summing to 8.7 min.", "Our DFT code, r²SCAN relaxation in a fixed cell, 4 runs (cell with vacuum): from 18 s (24 atoms, 40 k-points, 5 steps) to 52 s (48 atoms, 20 k-points, 4 steps) on 16 vCPUs, summing to 2.2 min.", "Our DFT code, r²SCAN single point, 6 runs: from 17 s (24 atoms, 84 k-points, cell with vacuum) to 61 s (48 atoms, 42 k-points, cell with vacuum) on 16 vCPUs (AMD EPYC), summing to 2.9 min.", "Our DFT code, r²SCAN single point, 2 runs (6 atoms): 1.7 min (1,536 k-points) and 1.8 min (1,596 k-points) on 4 vCPUs (Intel Xeon).", "Our DFT code, r²SCAN single point with band energies, 3 runs (cell with vacuum): from 32 s (24 atoms, 84 k-points, bands at 22 k-points) to 75 s (48 atoms, 42 k-points, bands at 17 k-points) on 16 vCPUs (AMD EPYC), summing to 2.4 min.", "Together these used 4.5 vCPU-hours.", "These runs were for 4 cuts of its faces together."]}}